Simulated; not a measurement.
{"film": "CoAl", "face": "CoAl(110)", "precursor": "Co(iPr-amd)2", "co_reactants": ["Al(CH3)3"], "abbreviations": {"HiPr-amd": "N,N'-diisopropylacetamidine, C8H18N2", "iPr-amd": "N,N'-diisopropylacetamidinate, C8H17N2"}, "about": "A calculated cycle of thermal atomic layer deposition (ALD), in growth on one face of the film itself, so it says nothing of nucleation on another material. Its values are calculated, and use a measurement only where they say so. The precursor and the process may never have been tried, and volatility wasn't calculated. * marks an adsorbed species, (g) a gas and (s) a solid. Formulas show which atoms are joined, and no multiple bonds.", "caveat": "In rev-vdW-DF2's tests of this slab with Cl, CO and an adatom, a finer k-mesh than the energies' moved an energy of adsorption by up to 0.02 eV (0.8%), a wider cell (where the site was the same) by 0.006 eV (0.3%), and more held layers by 0.04 eV (1.9%), where the percentages are of those energies' mean size. The clean slab has no moment in rev-vdW-DF2, but r²SCAN+rVV10 has a magnetic state that is 41 meV an atom lower, which isn't used.", "series": ["Thermal ALD on CoAl(110) with Al(CH3)3, in which the metal's precursor changes", "Thermal ALD on CoAl(110) from Co(iPr-amd)2, in which the co-reactant changes", "Thermal ALD from Co(iPr-amd)2 and Al(CH3)3, in which the film or its face changes"], "conditions": "Co(iPr-amd)2 at 10 Pa for 2 s, then Al(CH3)3 at 100 Pa for 10 s, each followed by 5 s in vacuum. Single Al(CH3)3 units are in equilibrium with larger molecules, which are taken to land as such units with no barrier.", "method": {"slab": "The slab was cut from the crystal at rev-vdW-DF2's lattice (a = 2.839 Å), and is 6.2 Å thick, with its lowest 50% of atoms held and Al and Co outermost. It's the face that NiAl and RhAl have lowest in rev-vdW-DF2, and its surface energy is 5% above that of CoAl's own lowest, (210), at the middle of the film's range of chemical potentials.", "dft": "Plane-wave PAW DFT in our DFT code. Each adsorbed fragment and each step was calculated alone on a slab about 11 to 14 Å wide. Learned potentials proposed poses and paths, and rev-vdW-DF2 gave the structures and the adsorbates' harmonic vibrations. r²SCAN+rVV10, optB88-vdW and RPBE are single points on those. optB88-vdW is close kin to rev-vdW-DF2, so their agreement shows little. RPBE has no dispersion, and can leave a molecule unbound on those structures, which acts as a false barrier to its landing, so its kinetics means little for bulky precursors. r²SCAN+rVV10 would make this slab a magnet, so for states with a moment it ran without spin, and rev-vdW-DF2's change with spin was added. ", "network": "The steps were listed by rule: the loss of each ligand, the scissions of small fragments, chosen transfers of H and of ligands, and the ways to volatile products. A step outside that list may be faster. A metal complex or silane that any of our cycles doses is taken only in the pose in which it lands, even where a step makes it on the face. Some have a form that is lower by 0.2 to about 2 eV, so such a step can be far too slow. A larger ligand breaks down only by the one or two routes that a rough search with the learned potential PET-MAD found easiest, and takes H in one order. That choice matters: for one Ru precursor, adding other cycles' carbon fragments cut the growth 7 to 600 times, and the precursor's own deposition thousands of times. The co-reactant by itself runs on all this cycle's steps, which depend on the precursor's ligands, so its own deposit, and whether growth counts as self-limited, can differ greatly between cycles on one face.", "rates": "Harmonic transition-state theory, on the adsorbates' own modes less a saddle's lowest, with those under 50 cm⁻¹ raised to that, and ideal gases with their full entropy. There's no tunnelling, and equivalent paths count once. Diffusion and a molecule's landing in its adsorbed state are assumed to have no barrier. An atom joins or leaves a solid, with no barrier, as a bare adatom. On a flat face a lone one usually lies well above the solid, so the last ligand may leave more easily at a real step or island. A metal atom can also do so with one of the face's O, as at a kink, and in a further run with one halogen. Either can give etching, which may or may not be real. Where DFT's layers of a compound film's own elements, or of Al or Zn, gather into islands, atoms also pass straight between those and the solids, which can speed etching as well as growth, though a step's values are a lone adatom's. Other atoms first have to leave theirs.", "simulation": "Our own mean-field rate equations, with 15 sites a nm² and nothing fitted to measurements, ran from the clean face for up to 100 cycles. Residues can go on building up for thousands, so even a growth that isn't marked as still changing may later fall, or stop. By-products never return, one with a metal, Si or B but no C or H leaves no faster than its vapour pressure in that functional allows (where it isn't also a reactant, and the calculated solids and 100 Pa of O2 can make it up; RPBE's is often many powers of ten above the others', and can give false etching), and the face keeps its structure. In a cycle, residues stay on top and block the face, and a solid that their chemical potentials favour is only noted. The precursor was also run by itself, on the steps that all its cycles on this face share, and once more with its metal's carbides, nitrides, oxides and phosphides free to grow and one atomic layer of the film within reach. Any carbon of its own can also become graphite, with no barrier, in a third such run, and in no other. In those three its own O, and its N except on a nitride, are crowded as its other fragments are. No other solid has a surface of its own, so the model can miss the growth of an oxide that ends a real window. The cycles ended sooner only where they repeated exactly, or were very slow to integrate. Any others are marked as still changing if their deposit varied by over 5% plus 0.005 atoms a nm² in the last 30, unless they swing. A swing's mean can depend on the time steps. The metal and each calculated compound of the film's two elements can grow, with no barrier to nucleation or to mixing, though a bare metal atom reaches a compound only through its pure solid, and one atomic layer of the earlier film can react in each cycle, or in the whole of a reactant's run by itself. Many windows rest on that depth. Bare foreign adatoms that are under 1e-20 a site name no solid, unless the face also holds islands of them, or bare carbon chains.", "crowding": "A fragment's binding weakens as in DFT's layers of it, or of one with the same two or more atoms other than H, and steeply beyond the densest, which a small cell can make too sharp for a large ligand. Any other, and NH3, is raised by the layer's spreading pressure times its van der Waals footprint, and if it's volatile by at most its binding. Any attraction in DFT's layers is left out, unless single atoms gather into islands. A gas with a calculated vapour pressure counts as volatile above 1e-4 Pa, a sharp switch that can itself start or stop the growth. Only this cycle's own layers lend their curves, so another cycle on this face may crowd the same fragment differently. A molecule that may lie on top of the layer takes almost no room, so one that evaporates slowly can pile up past a layer. A metal complex's saddle is raised as its reactants are, and any other by the mean of its two sides. There are no hydrogen bonds between unlike species, so NH3 and H2O are hindered too much. In 5678 of our rev-vdW-DF2 calculations of a fragment or a saddle in a layer of another, made after this rule was chosen, the mean rise was 0.52 eV, and 0.80 eV by this rule, whose mean error was 0.50 eV (77% of the rises' mean size). 40% of those layers were of O, CO, Cl or F, and 75% on pure metals. A full layer can jam, since a step's products need their whole size in it, which can give a false lack of growth. Growth can be very sensitive to those sizes: making one residue 7% smaller cut one cycle's a hundredfold, and giving fragments that differ only in H their own sizes, in place of one, moved some onsets by over 200 K, in several functionals alike. The model also assumes that H crowds only H, that bare metal atoms crowd only each other, that a co-reactant's own O, N, halogen, Si, B, Al or Zn species crowd only each other (but for O beside a halide or oxide precursor), and that all the rest crowd each other. In DFT's layers those groups do crowd each other. The assumption stands in for a real layer's defects and for reactions on top of it, so the groups' amounts can add up to more than a real face holds. One further run has a single group. Where a layer was calculated in two cells, and its lone fragment binds more strongly in the wider one than in the narrower, that gain is left out, as is any smaller repulsion."}, "checks_against_measurements": ["This model missed our pass mark against published processes (70% of each outcome right, and temperatures within 50 K, better than guessing their median and 75% in order). So did an earlier version, whose cases guided its changes. It ran at its own doses, on flat faces, and is fitted to no case, but wasn't built blind to any. Growth counted, self-limited or not, at any temperature that the paper tried, unless one foreign solid stayed favoured. The figures are rev-vdW-DF2's. Its new cases are too few for a pass. Of 6 processes that grew the metal, it grew it in 3, but all of those are just old cases with one more dose. In 6 that grew an oxide or a nitride, it grew no metal, but nothing else either. For 7 precursors, its temperatures of decomposition were a mean 219 K from the published ones (42% of the absolute temperature; +162 K with its sign), or 120 K (23%; +40 K) if their carbon can become graphite, against 85 K for guessing their median. Many of the published ones are only upper bounds, and one is disputed. On the old cases, which are no test of the changes, it grew the metal in 19 of the 24 that did (RPBE in 4, and rev-vdW-DF2 in 2 if every adsorbate crowds every other), and wrongly in 3 of the 11 that didn't. It was off by 78 K (16%; +58 K) in 18 lowest reported temperatures of growth, against 47 K for guessing, and by 267 K (50%; +255 K) in 8 of decomposition, or 126 K (24%; +37 K) with graphite, against 86 K. Temperatures outside 50 to 650 °C count as those ends, and without graphite 9 of the 15 precursors didn't decompose below 650 °C. Most of the processes that grew the metal burn the ligands of Ru, Rh or Ir, and none confirms the model's growth from a chloride, or of a silicide or an aluminide.", "Against the tabulated enthalpies of 26 whole reactions of 12 precursors (halides, carbonyls and RuO₄), for each molecule of precursor, the mean absolute error was 1.57 eV (47% of the mean size) in rev-vdW-DF2, 1.59 (47%) in r²SCAN+rVV10, 1.94 (57%) in optB88-vdW and 1.76 (52%) in RPBE. Every one was too far uphill in every method, so the methods' spread doesn't show this error. VASP repeated three of them in all but RPBE, and was a further 0.05 to 0.36 eV uphill (2% to 13% of the error). In rev-vdW-DF2, 93 differences between them of over 0.3 eV (5.1 on average) were 15% off, and 95% had the right sign. So rev-vdW-DF2 missed our pass mark (0.5 eV and 15%). For 3 that burn two precursors' ligands, the mean absolute error was 5.53 eV (8.9% of the mean size) in rev-vdW-DF2, 4.46 (7.1%) in r²SCAN+rVV10, 5.67 (9.1%) in optB88-vdW and 4.88 (7.8%) in RPBE. So rev-vdW-DF2 missed our pass mark (the same).", "Against 15 barriers of small molecules on Ru, Rh, Ir and NiAl, derived from measurements (three are those of functionals that match molecular beams, one of them RPBE), the mean absolute error was 0.41 eV (46% of the mean size) in rev-vdW-DF2, 0.50 (55%) in r²SCAN+rVV10, 0.35 (39%) in optB88-vdW and 0.16 (18%) in RPBE. On average rev-vdW-DF2 put the 7 from the gas 0.56 eV (77%) too low, the 5 splittings on the surface 0.29 eV (31%) too low and the 3 recombinations 0.28 eV (22%) too high. In rev-vdW-DF2, 29 differences between them of over 0.2 eV (0.87 on average) were 58% off, and 86% had the right sign. So rev-vdW-DF2 missed our pass mark (0.2 eV and 25%, with differences under 50% off and 85% right in sign). RPBE met it. Trends between faces are barely tested. No measured case had a halogen, a precursor or a large ligand, or was on Mo or a silicide.", "Against 9 binding energies of H, O and small molecules on Ru, Rh and Ir, derived from measurements, the mean absolute error was 0.33 eV (29% of the mean size) in rev-vdW-DF2, 0.49 (43%) in r²SCAN+rVV10, 0.33 (29%) in optB88-vdW and 0.29 (25%) in RPBE. In rev-vdW-DF2, all of them were too strong. RPBE's error is mostly that of NH₃ and two alkanes, which it binds too weakly or not at all. In rev-vdW-DF2, 7 differences between them of over 0.2 eV (0.61 on average) were 25% off, and 100% had the right sign. So rev-vdW-DF2 missed our pass mark (0.2 eV and 25%, with differences under 50% off and 85% right in sign). Trends between faces are barely tested. No measured case had a halogen, a precursor or a large ligand, or was on Mo or a compound."], "this_network": {"fragments": 70, "steps": {"with a saddle": 99, "with no saddle on their lowest proposed path": 2, "with an estimated top": 1}, "layers": 15}, "how_steps_are_given": "Each functional's list is the reaction energy and the barrier (electronic, in eV), and log10 of the rate constant per second at 200, 300 and 400 °C. All are for the bare face, and count from reactants that lie apart, so crowding changes them. A rate is the constant times each reactant's coverage, and a landing's is for one site at its dose's pressure. The bonds and the prefactor are rev-vdW-DF2's, and the prefactor goes with the electronic barrier at 300 °C. The lists of fastest steps rank only scissions, chosen transfers and desorption, and not additions or most other reverse steps, which may be faster.", "cycle": {"simulation": "rev-vdW-DF2's at 400 °C", "outcome": "the cycles deposit an excess of the co-reactant's metal, with solid C favoured; the co-reactant by itself, from the clean face, goes on depositing its own metal", "route": "A closed route for one unit of film, which doesn't run at any useful rate. It's pieced together from the commonest steps in any of that simulation's cycles, with a preference for taking up a co-reactant and for ordinary by-products.", "net": {"reaction": "Co(iPr-amd)2(g) + Al(CH3)3(g) → CoAl(s) + 2 CH3CN(g) + 13/2 C2H4(g) + 2 HCN(g) + 9/2 H2(g)", "electronic energy, and free energy at 200, 300 and 400 °C with each gas at 1 bar, in eV": {"rev-vdW-DF2": [10.05, -0.65, -2.54, -4.42], "r²SCAN+rVV10": [12.02, 1.31, -0.57, -2.45], "optB88-vdW": [9.91, -0.79, -2.68, -4.56], "RPBE": [7.48, -3.22, -5.11, -6.99]}, "agreement": "The functionals agree on the sign at 300 °C, where they differ by up to 4.54 eV, or 167% of its mean size.", "by_other_methods": {"about": "Enthalpy at 298 K, partly from measurement. The gases and the solid's free atoms are in each method, in Gaussians, with rev-vdW-DF2's vibrations. The atoms condense by their elements' measured enthalpies of sublimation (CRC Handbook, 2000), and a compound forms from its elements in rev-vdW-DF2. It has no spin–orbit coupling, whose lowering of a heavy atom would put deposition further downhill. No rate or simulation uses it. Against the tabulated enthalpies of 12 reductions of gaseous halides and oxides by H₂, the mean absolute error was 0.46 eV (20% of the mean size) in ωB97M-V, 0.55 (23%) in ωB97M(2) and 0.35 (15%) in CCSD(T). So ωB97M-V missed our pass mark (0.5 eV and 15%). On the 26 reactions by which the slabs' methods were checked, the mean absolute error was 0.72 eV (21% of the mean size) in ωB97M-V, 0.85 (25%) in ωB97M(2) and 0.32 (9.4%) in CCSD(T). On the 3 that burn ligands, the mean absolute error was 1.68 eV (2.7% of the mean size) in ωB97M-V, 1.68 (2.7%) in ωB97M(2) and 0.32 (2.1%) in CCSD(T) (on the 1 that gave a value). No scored case had Rh or Ir. The double hybrid ωB97M(2) can break down on Ni and Co complexes: it gives 4.0 eV for Ni(CO)4 → Ni + 4 CO, over twice CCSD(T)'s 1.9. No scored case had Co.", "enthalpy_at_25_°C_eV": {"ωB97M-V": 9.08, "ωB97M(2)": 9.1}}}, "doses": [{"dose": "Co(iPr-amd)2", "sum": "Co(iPr-amd)2(g) + Al* + 10 C2* → CoAl(s) + 2 CH3CN(g) + 7 CH2CC* + 2 HCN(g) + 3 CHCC* + 9/2 H2(g)", "steps": [{"step": "Co(iPr-amd)2(g) → Co(iPr-amd)2*", "rev-vdW-DF2": [-2.75, 0.0, 3.6, 3.6, 3.6], "r²SCAN+rVV10": [-2.15, 0.0, 3.6, 3.6, 3.6], "optB88-vdW": [-2.95, 0.0, 3.6, 3.6, 3.6], "RPBE": [0.74, 0.74, -12.5, -11.1, -10.1]}, {"step": "Co(iPr-amd)2* → Co(CH3CH(CH2)NC(CH3)NCH(CH3)CH3)(iPr-amd)* + H*", "rev-vdW-DF2": [-1.08, 0.47, 5.8, 6.5, 7.0], "r²SCAN+rVV10": [-1.19, 9.4, 9.5, 9.6], "optB88-vdW": [-0.88, 0.77, 2.6, 3.9, 4.8], "RPBE": [-0.44, 1.42, -4.3, -1.8, -0.1], "bonds_at_the_saddle": "C–H 1.48 Å", "log10_prefactor": 10.7}, {"step": "Co(CH3CH(CH2)NC(CH3)NCH(CH3)CH3)(iPr-amd)* → Co(iPr-amd)* + CH3CH(CH2)NC(CH3)NCH(CH3)CH3*", "rev-vdW-DF2": [-0.95, 0.93, 2.8, 4.5, 5.7], "r²SCAN+rVV10": [0.73, 4.9, 6.2, 7.1], "optB88-vdW": [-0.77, 1.02, 1.8, 3.7, 5.0], "RPBE": [-1.05, 1.17, 0.2, 2.4, 3.9], "bonds_at_the_saddle": "Co–N 2.42 Å", "log10_prefactor": 12.7}, {"step": "Co(iPr-amd)* → Co* + iPr-amd*", "rev-vdW-DF2": [-0.01, 0.48, 7.7, 8.6, 9.3], "r²SCAN+rVV10": [0.7, 5.4, 6.8, 7.7], "optB88-vdW": [0.06, 0.45, 8.0, 8.9, 9.5], "RPBE": [0.39, 0.42, 8.0, 8.8, 9.4], "bonds_at_the_saddle": "Co–N 2.45 Å", "log10_prefactor": 12.9}, {"step": "iPr-amd* → CH3CH(CH2)NC(CH3)NCH(CH3)CH3* + H*", "rev-vdW-DF2": [-0.71, 0.37, 10.4, 10.9, 11.3], "r²SCAN+rVV10": [-0.93, 0.28, 11.4, 11.7, 11.9], "optB88-vdW": [-0.59, 0.47, 9.4, 10.0, 10.5], "RPBE": [-0.55, 0.43, 9.7, 10.3, 10.7], "bonds_at_the_saddle": "C–H 1.45 Å", "log10_prefactor": 14.1}, {"step": "CH3CH(CH2)NC(CH3)NCH(CH3)CH3* → CH3CH(CH)NC(CH3)NCH(CH3)CH3* + H*", "times": "2", "rev-vdW-DF2": [-0.18, 0.38, 10.3, 10.9, 11.3], "r²SCAN+rVV10": [-0.18, 0.39, 10.2, 10.7, 11.1], "optB88-vdW": [0.42, 9.9, 10.5, 10.9], "RPBE": [0.43, 9.7, 10.4, 10.8], "bonds_at_the_saddle": "C–H 1.68 Å", "log10_prefactor": 14.2}, {"step": "CH3CH(CH)NC(CH3)NCH(CH3)CH3* → CH3CH(CH3)NC(CH3)N* + CH3CHCH*", "times": "2", "rev-vdW-DF2": [-0.6, 0.83, 5.7, 7.0, 8.0], "r²SCAN+rVV10": [-0.53, 0.9, 4.9, 6.4, 7.5], "optB88-vdW": [-0.66, 0.83, 5.6, 7.0, 8.0], "RPBE": [-1.08, 0.8, 5.9, 7.3, 8.2], "bonds_at_the_saddle": "C–N 2.12 Å", "log10_prefactor": 14.3}, {"step": "CH3CH(CH3)NC(CH3)N* → CH3CH(CH2)NC(CH3)N* + H*", "times": "2", "rev-vdW-DF2": [-0.48, 0.53, 7.6, 8.3, 8.9], "r²SCAN+rVV10": [-0.89, 10.0, 10.3, 10.5], "optB88-vdW": [-0.23, 0.72, 5.6, 6.7, 7.4], "RPBE": [0.87, 4.0, 5.4, 6.3], "bonds_at_the_saddle": "C–H 1.47 Å", "log10_prefactor": 13.0}, {"step": "CH3CH(CH2)NC(CH3)N* → CH3C(N)NCH(CH2)CH2* + H*", "times": "2", "rev-vdW-DF2": [0.0, 1.05, 3.4, 5.1, 6.3], "r²SCAN+rVV10": [1.0, 4.0, 5.6, 6.7], "optB88-vdW": [0.12, 1.17, 2.1, 4.1, 5.4], "RPBE": [0.28, 1.31, 0.6, 2.8, 4.3], "bonds_at_the_saddle": "C–H 1.52 Å", "log10_prefactor": 14.3}, {"step": "CH3C(N)NCH(CH2)CH2* → CH3C(N)NCH(CH)CH2* + H*", "times": "2", "rev-vdW-DF2": [0.47, 9.3, 10.0, 10.5], "r²SCAN+rVV10": [-0.15, 0.5, 8.9, 9.7, 10.3], "optB88-vdW": [-0.1, 0.52, 8.7, 9.5, 10.1], "RPBE": [-0.09, 0.52, 8.7, 9.5, 10.1], "bonds_at_the_saddle": "C–H 1.72 Å", "log10_prefactor": 14.1}, {"step": "CH3C(N)NCH(CH)CH2* → CH3C(N)N* + CH2CHCH*", "times": "2", "rev-vdW-DF2": [-0.43, 0.64, 7.1, 8.2, 9.0], "r²SCAN+rVV10": [-0.36, 0.66, 6.8, 8.0, 8.8], "optB88-vdW": [-0.46, 0.59, 7.6, 8.6, 9.3], "RPBE": [-0.61, 0.58, 7.7, 8.7, 9.4], "bonds_at_the_saddle": "C–N 2.10 Å", "log10_prefactor": 13.8}, {"step": "CH3C(N)N* → CH3CN* + N*", "times": "2", "rev-vdW-DF2": [-0.44, 1.26, 1.0, 3.2, 4.8], "r²SCAN+rVV10": [-0.68, 1.21, 3.7, 5.2], "optB88-vdW": [-0.37, 1.23, 1.3, 3.5, 5.1], "RPBE": [-0.32, 1.25, 1.0, 3.3, 4.9], "bonds_at_the_saddle": "C–N 2.03 Å", "log10_prefactor": 14.3}, {"step": "CH2CHCH* → CHCHCH* + H*", "times": "2", "rev-vdW-DF2": [-0.19, 0.41, 9.5, 10.1, 10.5], "r²SCAN+rVV10": [-0.3, 0.32, 10.5, 10.9, 11.2], "optB88-vdW": [-0.18, 0.43, 9.4, 10.0, 10.4], "RPBE": [0.07, 0.54, 8.2, 9.0, 9.6], "bonds_at_the_saddle": "C–H 1.64 Å", "log10_prefactor": 13.7}, {"step": "CH3CHCH* → CH3CHC* + H*", "times": "2", "rev-vdW-DF2": [-0.48, 0.35, 11.0, 11.5, 11.9], "r²SCAN+rVV10": [-0.59, 0.38, 10.8, 11.3, 11.7], "optB88-vdW": [-0.43, 0.36, 10.9, 11.5, 11.8], "RPBE": [-0.44, 11.4, 11.9, 12.2], "bonds_at_the_saddle": "C–H 1.56 Å", "log10_prefactor": 14.6}, {"step": "CHCHCH* → C2H2* + CH*", "times": "2", "rev-vdW-DF2": [-0.81, 0.38, 9.1, 9.8, 10.3], "r²SCAN+rVV10": [-1.02, 0.29, 10.0, 10.6, 11.0], "optB88-vdW": [-0.74, 0.45, 8.3, 9.2, 9.8], "RPBE": [-0.9, 0.26, 10.3, 10.8, 11.2], "bonds_at_the_saddle": "C–C 1.86 Å", "log10_prefactor": 13.1}, {"step": "CH3CHC* → CH3CC* + H*", "times": "2", "rev-vdW-DF2": [-0.17, 0.75, 6.9, 8.1, 9.0], "r²SCAN+rVV10": [-0.23, 0.76, 6.8, 8.0, 8.9], "optB88-vdW": [0.8, 6.4, 7.7, 8.6], "RPBE": [-0.1, 0.79, 6.5, 7.8, 8.7], "bonds_at_the_saddle": "C–H 1.44 Å", "log10_prefactor": 14.7}, {"step": "CH3CC* → CH2CC* + H*", "times": "2", "rev-vdW-DF2": [0.12, 0.99, 3.4, 4.9, 6.0], "r²SCAN+rVV10": [0.1, 1.0, 3.2, 4.8, 5.9], "optB88-vdW": [0.16, 1.05, 2.7, 4.4, 5.5], "RPBE": [0.19, 1.15, 1.6, 3.5, 4.8], "bonds_at_the_saddle": "C–H 1.59 Å", "log10_prefactor": 13.6}, {"step": "CH3CN* → CH3CN(g)", "times": "2", "rev-vdW-DF2": [2.17, 2.17, -5.2, -1.4, 1.4], "r²SCAN+rVV10": [2.52, 2.52, -9.0, -4.4, -1.3], "optB88-vdW": [2.06, 2.06, -4.2, -0.5, 2.1], "RPBE": [1.17, 1.17, 5.4, 7.4, 8.8], "log10_prefactor": 17.7}, {"step": "C2H2* → CHC* + H*", "times": "2", "rev-vdW-DF2": [0.25, 1.17, 2.9, 4.8, 6.2], "r²SCAN+rVV10": [0.3, 1.26, 1.9, 4.0, 5.5], "optB88-vdW": [0.25, 1.21, 2.4, 4.5, 5.9], "RPBE": [0.32, 1.18, 2.8, 4.7, 6.2], "bonds_at_the_saddle": "C–H 1.58 Å", "log10_prefactor": 15.1}, {"step": "CHC* → C2* + H*", "times": "2", "rev-vdW-DF2": [0.28, 1.3, 0.7, 2.9, 4.5], "r²SCAN+rVV10": [0.32, 1.34, 0.3, 2.6, 4.2], "optB88-vdW": [0.27, 1.33, 0.4, 2.6, 4.2], "RPBE": [0.35, 1.34, 0.2, 2.5, 4.1], "bonds_at_the_saddle": "C–H 1.62 Å", "log10_prefactor": 14.3}, {"step": "C2* → 2 C*", "times": "4", "rev-vdW-DF2": [-0.5, 1.18, 0.6, 2.8, 4.3], "r²SCAN+rVV10": [-0.77, 1.17, 0.7, 2.9, 4.3], "optB88-vdW": [-0.38, 1.28, -0.5, 1.8, 3.5], "RPBE": [-0.2, 1.53, -3.1, -0.4, 1.6], "bonds_at_the_saddle": "C–C 2.00 Å", "log10_prefactor": 13.1}, {"step": "C* + H* → CH*", "times": "6", "rev-vdW-DF2": [1.04, 2.1, 4.0, 5.4], "r²SCAN+rVV10": [0.25, 1.1, 1.4, 3.5, 4.9], "optB88-vdW": [0.1, 1.05, 2.0, 3.9, 5.3], "RPBE": [-0.11, 1.03, 2.2, 4.1, 5.5], "bonds_at_the_saddle": "C–H 1.53 Å", "log10_prefactor": 13.2}, {"step": "C2* + CH* → CHCC*", "times": "8", "rev-vdW-DF2": [0.06, 0.84, 3.8, 5.3, 6.4], "r²SCAN+rVV10": [0.04, 0.82, 3.9, 5.4, 6.5], "optB88-vdW": [0.09, 0.9, 3.1, 4.7, 5.9], "RPBE": [0.08, 0.76, 4.6, 6.0, 7.0], "bonds_at_the_saddle": "C–C 1.98 Å", "log10_prefactor": 12.7}, {"step": "CHCC* + H* → CH2CC*", "times": "5", "rev-vdW-DF2": [-0.03, 0.8, 4.1, 5.7, 6.7], "r²SCAN+rVV10": [0.09, 0.86, 3.5, 5.1, 6.3], "optB88-vdW": [-0.1, 0.85, 3.6, 5.2, 6.3], "RPBE": [-0.39, 0.74, 4.8, 6.2, 7.2], "bonds_at_the_saddle": "C–H 1.62 Å", "log10_prefactor": 12.7}, {"step": "C* + N* → CN*", "times": "2", "rev-vdW-DF2": [0.11, 2.07, -8.5, -4.7, -2.0], "r²SCAN+rVV10": [0.22, 2.3, -11.0, -6.7, -3.7], "optB88-vdW": [0.06, 2.01, -7.9, -4.2, -1.6], "RPBE": [-0.34, 1.9, -6.7, -3.2, -0.8], "bonds_at_the_saddle": "C–N 1.89 Å", "log10_prefactor": 13.5}, {"step": "CN* + H* → HCN*", "times": "2", "rev-vdW-DF2": [0.03, 1.0, 2.5, 4.3, 5.7], "r²SCAN+rVV10": [0.03, 1.07, 1.7, 3.7, 5.1], "optB88-vdW": [0.02, 1.03, 2.2, 4.1, 5.4], "RPBE": [0.11, 0.99, 2.5, 4.4, 5.7], "bonds_at_the_saddle": "C–H 1.41 Å", "log10_prefactor": 13.1}, {"step": "HCN* → HCN(g)", "times": "2", "rev-vdW-DF2": [2.29, 2.29, -6.8, -2.6, 0.3], "r²SCAN+rVV10": [2.67, 2.67, -10.8, -5.9, -2.5], "optB88-vdW": [2.17, 2.17, -5.5, -1.6, 1.2], "RPBE": [1.47, 1.47, 1.9, 4.6, 6.4], "log10_prefactor": 17.5}, {"step": "2 H* → H2*, with no saddle by assumption", "times": "9/2", "note": "Many starts of H2* fell apart as they relaxed on the learned potential PET-MAD, so the simulation lets it split and rejoin with no saddle, beside any path that has one. DFT didn't test that.", "reaction_energy_eV": {"rev-vdW-DF2": 1.43, "r²SCAN+rVV10": 1.67, "optB88-vdW": 1.3, "RPBE": 1.2}}, {"step": "H2* → H2(g)", "times": "9/2", "rev-vdW-DF2": [0.04, 0.04, 11.6, 11.5, 11.4], "r²SCAN+rVV10": [0.04, 0.04, 11.7, 11.6, 11.5], "optB88-vdW": [0.05, 0.05, 11.5, 11.4, 11.3], "RPBE": [0.0, 0.0, 12.1, 11.9, 11.8], "log10_prefactor": 11.9}, {"step": "Co* → Co(s)", "note": "r²SCAN+rVV10's energy is left out, since the adatom's borrowed change with spin wouldn't cancel against the solid's own. That functional's simulation still uses it.", "reaction_energy_eV": {"rev-vdW-DF2": -0.96, "optB88-vdW": -0.91, "RPBE": -0.7}}, {"step": "Co(s) + Al* → CoAl(s)", "reaction_energy_eV": {"rev-vdW-DF2": -0.65, "r²SCAN+rVV10": -0.53, "optB88-vdW": -0.62, "RPBE": -0.77}}]}, {"dose": "Al(CH3)3", "sum": "Al(CH3)3(g) + 7 CH2CC* + 3 CHCC* → Al* + 13/2 C2H4(g) + 10 C2*", "steps": [{"step": "Al(CH3)3(g) → Al(CH3)3*", "rev-vdW-DF2": [-1.33, 0.0, 5.0, 4.9, 4.9], "r²SCAN+rVV10": [-1.7, 0.0, 5.0, 4.9, 4.9], "optB88-vdW": [-1.21, 0.0, 5.0, 4.9, 4.9], "RPBE": [-0.18, 0.0, 0.6, 0.4, 0.4]}, {"step": "Al(CH3)3* → Al(CH3)2* + CH3*, with no saddle by assumption", "note": "Many starts of Al(CH3)3* fell apart as they relaxed on the learned potential PET-MAD, so the simulation lets it split and rejoin with no saddle, beside any path that has one. DFT didn't test that.", "reaction_energy_eV": {"rev-vdW-DF2": -0.59, "r²SCAN+rVV10": -0.49, "optB88-vdW": -0.59, "RPBE": -0.69}}, {"step": "Al(CH3)2* → Al(CH3)* + CH3*", "note": "Its lowest proposed path had no saddle. Any further barrier is the height of a pose on that path over the lowest one.", "rev-vdW-DF2": [-0.71, 0.0, 13.0, 12.8, 12.6], "r²SCAN+rVV10": [-0.95, 0.0, 13.0, 13.1, 13.1], "optB88-vdW": [-0.56, 0.0, 12.2, 12.0, 11.9], "RPBE": [-0.51, 0.0, 11.5, 11.5, 11.5], "log10_prefactor": 12.8}, {"step": "CH2CC* → CHCC* + H*", "times": "7", "rev-vdW-DF2": [0.03, 0.83, 4.7, 6.0, 6.9], "r²SCAN+rVV10": [-0.09, 0.77, 5.3, 6.5, 7.3], "optB88-vdW": [0.1, 0.95, 3.4, 4.9, 6.0], "RPBE": [0.39, 1.12, 3.3, 4.6], "bonds_at_the_saddle": "C–H 1.62 Å", "log10_prefactor": 13.2}, {"step": "CHCC* → C2* + CH*", "times": "10", "rev-vdW-DF2": [-0.06, 0.77, 4.9, 6.3, 7.3], "r²SCAN+rVV10": [-0.04, 0.78, 4.9, 6.3, 7.2], "optB88-vdW": [-0.09, 0.81, 4.5, 6.0, 7.0], "RPBE": [-0.08, 0.68, 5.9, 7.2, 8.0], "bonds_at_the_saddle": "C–C 1.98 Å", "log10_prefactor": 13.1}, {"step": "Al(CH3)* → Al* + CH3*", "rev-vdW-DF2": [0.53, 1.29, 0.8, 2.4], "r²SCAN+rVV10": [0.5, 1.38, -2.5, 0.0, 1.7], "optB88-vdW": [0.64, 1.37, -2.4, 0.1, 1.8], "RPBE": [0.96, 1.66, -5.5, -2.5, -0.4], "bonds_at_the_saddle": "Al–C 2.38 Å", "log10_prefactor": 12.1}, {"step": "CH3* → CH2* + H*", "times": "3", "rev-vdW-DF2": [-0.11, 0.39, 9.9, 10.5, 10.9], "r²SCAN+rVV10": [-0.19, 0.43, 9.5, 10.2, 10.6], "optB88-vdW": [-0.01, 0.43, 9.4, 10.1, 10.6], "RPBE": [-0.02, 0.44, 9.4, 10.1, 10.5], "bonds_at_the_saddle": "C–H 1.72 Å", "log10_prefactor": 13.9}, {"step": "CH* + H* → CH2*", "times": "10", "rev-vdW-DF2": [0.65, 0.69, 5.7, 7.0, 8.0], "r²SCAN+rVV10": [0.65, 0.7, 5.6, 6.9, 7.9], "optB88-vdW": [0.65, 0.71, 5.5, 6.9, 7.9], "RPBE": [0.62, 0.68, 5.8, 7.1, 8.1], "bonds_at_the_saddle": "C–H 1.50 Å", "log10_prefactor": 13.1}, {"step": "2 CH2* → C2H4*", "times": "13/2", "rev-vdW-DF2": [-0.62, 0.65, 3.8, 5.2, 6.2], "r²SCAN+rVV10": [-0.45, 0.92, 0.9, 2.8, 4.2], "optB88-vdW": [-0.73, 0.53, 5.1, 6.3, 7.1], "RPBE": [-0.71, 0.49, 5.5, 6.6, 7.4], "bonds_at_the_saddle": "C–C 1.98 Å", "log10_prefactor": 10.9}, {"step": "C2H4* → C2H4(g)", "times": "13/2", "rev-vdW-DF2": [1.4, 1.4, 2.4, 5.0, 6.7], "r²SCAN+rVV10": [1.69, 1.69, -0.7, 2.4, 4.5], "optB88-vdW": [1.25, 1.25, 4.0, 6.3, 7.8], "RPBE": [0.61, 0.61, 10.8, 11.9, 12.6], "log10_prefactor": 17.2}]}]}, "competing_reactions": {"fastest_steps_of_each_reactant_and_ligand": {"Co(iPr-amd)2*": [{"step": "Co(iPr-amd)2* → Co(CH3CH(CH2)NC(CH3)NCH(CH3)CH3)(iPr-amd)* + H*", "values": "as above"}, {"step": "Co(iPr-amd)2* → Co(iPr-amd)* + iPr-amd*", "note": "Its top is the highest of several saddles.", "rev-vdW-DF2": [-1.31, 0.62, 4.1, 5.2, 5.9], "r²SCAN+rVV10": [7.4, 7.9, 8.2], "optB88-vdW": [-1.06, 0.81, 2.1, 3.5, 4.5], "RPBE": [-0.94, 1.41, -4.3, -1.8, 0.0], "bonds_at_the_saddle": "Co–N 2.64 Å", "log10_prefactor": 10.6}, {"step": "Co(iPr-amd)2* → Co(iPr-amd)2(g)", "rev-vdW-DF2": [2.75, 2.75, -8.0, -2.9, 0.6], "r²SCAN+rVV10": [2.15, 2.15, -1.6, 2.4, 5.1], "optB88-vdW": [2.95, 2.95, -10.2, -4.7, -0.9], "RPBE": [-0.74, 0.0, 13.0, 13.1, 13.1], "log10_prefactor": 21.3}], "Al(CH3)3*": [{"step": "Al(CH3)3* → Al(CH3)2* + CH3*", "note": "Its top is the highest of several saddles.", "rev-vdW-DF2": [-0.59, 0.06, 11.9, 12.0, 12.0], "r²SCAN+rVV10": [-0.49, 0.08, 11.6, 11.8, 11.8], "optB88-vdW": [-0.59, 0.08, 11.6, 11.7, 11.8], "RPBE": [-0.69, 0.09, 11.5, 11.7, 11.8], "bonds_at_the_saddle": "Al–C 2.30 Å", "log10_prefactor": 12.5}, {"step": "Al(CH3)3* → Al(CH3)3(g)", "rev-vdW-DF2": [1.33, 1.33, 5.2, 7.5, 9.0], "r²SCAN+rVV10": [1.7, 1.7, 1.2, 4.2, 6.3], "optB88-vdW": [1.21, 1.21, 6.4, 8.5, 9.9], "RPBE": [0.18, 0.18, 13.0, 13.1, 13.1], "log10_prefactor": 19.1}], "iPr-amd*": [{"step": "iPr-amd* → CH3CH(CH2)NC(CH3)NCH(CH3)CH3* + H*", "values": "as above"}], "CH3*": [{"step": "CH3* → CH2* + H*", "values": "as above"}, {"step": "CH3* → CH3(g)", "rev-vdW-DF2": [2.3, 2.3, -7.2, -3.0, -0.2], "r²SCAN+rVV10": [2.32, 2.32, -7.3, -3.2, -0.3], "optB88-vdW": [2.18, 2.18, -5.8, -1.9, 0.8], "RPBE": [1.69, 1.69, -0.7, 2.3, 4.4], "log10_prefactor": 17.2}]}, "the_precursor_alone": {"about": "One dose and purge of the precursor on the clean face at 400 °C, in rev-vdW-DF2's simulation.", "gases_given_off_less_taken_up_per_nm2": {"H2(g)": 7.7, "CH3CN(g)": 0.91, "Co(iPr-amd)2(g)": -0.53, "HCN(g)": 0.05}, "left_on_each_nm2": {"C2*": 2.2, "CN*": 1.2, "C*": 1.0, "Co*": 0.21}, "one_of_its_routes": "Co(iPr-amd)2(g) → Co(s) + 2 CH3CN(g) + 14 H2(g) + 4 C2* + 2 CN* + 2 C*", "steps": [{"step": "Co(iPr-amd)2(g) → Co(iPr-amd)2*", "values": "as above"}, {"step": "Co(iPr-amd)2* → Co(CH3CH(CH2)NC(CH3)NCH(CH3)CH3)(iPr-amd)* + H*", "values": "as above"}, {"step": "Co(CH3CH(CH2)NC(CH3)NCH(CH3)CH3)(iPr-amd)* → Co(iPr-amd)* + CH3CH(CH2)NC(CH3)NCH(CH3)CH3*", "values": "as above"}, {"step": "Co(iPr-amd)* → Co* + iPr-amd*", "values": "as above"}, {"step": "iPr-amd* → CH3CH(CH2)NC(CH3)NCH(CH3)CH3* + H*", "values": "as above"}, {"step": "CH3CH(CH2)NC(CH3)NCH(CH3)CH3* → CH3CH(CH)NC(CH3)NCH(CH3)CH3* + H*", "times": "2", "values": "as above"}, {"step": "CH3CH(CH)NC(CH3)NCH(CH3)CH3* → CH3CH(CH3)NC(CH3)N* + CH3CHCH*", "times": "2", "values": "as above"}, {"step": "CH3CH(CH3)NC(CH3)N* → CH3CH(CH2)NC(CH3)N* + H*", "times": "2", "values": "as above"}, {"step": "CH3CH(CH2)NC(CH3)N* → CH3C(N)NCH(CH2)CH2* + H*", "times": "2", "values": "as above"}, {"step": "CH3C(N)NCH(CH2)CH2* → CH3C(N)NCH(CH)CH2* + H*", "times": "2", "values": "as above"}, {"step": "CH3C(N)NCH(CH)CH2* → CH3C(N)N* + CH2CHCH*", "times": "2", "values": "as above"}, {"step": "CH3C(N)N* → CH3CN* + N*", "times": "2", "values": "as above"}, {"step": "CH2CHCH* → CHCHCH* + H*", "times": "2", "values": "as above"}, {"step": "CH3CHCH* → CH3CHC* + H*", "times": "2", "values": "as above"}, {"step": "CHCHCH* → C2H2* + CH*", "times": "2", "values": "as above"}, {"step": "CH3CHC* → CH3CC* + H*", "times": "2", "values": "as above"}, {"step": "CH3CC* → CH2CC* + H*", "times": "2", "values": "as above"}, {"step": "CH2CC* → CHCC* + H*", "times": "2", "values": "as above"}, {"step": "CH3CN* → CH3CN(g)", "times": "2", "values": "as above"}, {"step": "CHCC* → C2* + CH*", "times": "2", "values": "as above"}, {"step": "C2H2* → CHC* + H*", "times": "2", "values": "as above"}, {"step": "CHC* → C2* + H*", "times": "2", "values": "as above"}, {"step": "CH* → C* + H*", "times": "4", "rev-vdW-DF2": [0.9, 4.3, 5.9, 6.9], "r²SCAN+rVV10": [-0.25, 0.85, 4.9, 6.3, 7.3], "optB88-vdW": [-0.1, 0.95, 3.8, 5.4, 6.6], "RPBE": [0.11, 1.14, 1.8, 3.8, 5.2], "bonds_at_the_saddle": "C–H 1.53 Å", "log10_prefactor": 13.8}, {"step": "C* + N* → CN*", "times": "2", "values": "as above"}, {"step": "2 H* → H2*, with no saddle by assumption", "times": "14", "values": "as above"}, {"step": "H2* → H2(g)", "times": "14", "values": "as above"}, {"step": "Co* → Co(s)", "values": "as above"}]}, "by_thermodynamics": {"about": "Each reactant's most favourable overall reaction by itself or with the film, whatever its rate, among the calculated solids and this network's gases, by rev-vdW-DF2's free energy at 300 °C.", "Co(iPr-amd)2": {"reaction": "4 CoAl(s) + Co(iPr-amd)2(g) → 4 AlN(s) + 5 Co(s) + 15/2 C(s) + 17/2 CH4(g)", "electronic energy, and free energy at 200, 300 and 400 °C with each gas at 1 bar, in eV": {"rev-vdW-DF2": [-12.08, -17.25, -18.17, -19.05], "r²SCAN+rVV10": [-13.03, -18.2, -19.11, -20.0], "optB88-vdW": [-12.96, -18.13, -19.04, -19.93], "RPBE": [-10.82, -15.99, -16.9, -17.79]}, "agreement": "The functionals agree on the sign at 300 °C, where they differ by up to 2.21 eV, or 12% of its mean size."}, "Al(CH3)3": {"reaction": "Al(CH3)3(g) → 1/4 Al4C3(s) + 9/4 CH4(g)", "electronic energy, and free energy at 200, 300 and 400 °C with each gas at 1 bar, in eV": {"rev-vdW-DF2": [-1.58, -1.92, -1.98, -2.05], "r²SCAN+rVV10": [-1.71, -2.04, -2.11, -2.17], "optB88-vdW": [-1.54, -1.87, -1.94, -2.01], "RPBE": [-1.28, -1.62, -1.69, -1.75]}, "agreement": "The functionals agree on the sign at 300 °C, where they differ by up to 0.42 eV, or 22% of its mean size."}}, "decomposition_in_the_gas": {"method": "Single points in Gaussian bases in our DFT code, on PBE0-D3(BJ) structures, for the single steps that a search with the learned potential OrbMol-v2 found likeliest. Saddles have transition-state theory's rates, and bonds that break without one a ceiling, from rejoining at every collision. The rates are for 10 Pa of the vapour in 100 Pa of N2, and are forward ones alone, so less is lost where the products rejoin. Surfaces, chains and routes of several steps aren't counted, and can be far faster. Against 5 measured rates of silanes' and aluminium alkyls' eliminations at high pressure, the rates were off by a mean factor of 18.1 in ωB97M-V, 19.8 in PBE0-D3(BJ) and 86.0 in r²SCAN-D4. As free-energy barriers, in ωB97M-V, 8 differences between them of over 0.2 eV (0.68 on average) were 29% off, and 100% had the right sign. So ωB97M-V missed our pass mark (tenfold, with differences under 50% off and 85% right in sign). No transition metal's rate was checked, nor the slowing at low pressure. These rates aren't in the simulation.", "Co(iPr-amd)2": {"fastest_at_400_°C": "Co(iPr-amd)2 → CoH(iPr-amd) + CH3CH(CH3)NC(CH3)NC(CH3)CH3", "log10 of the calculated channels' forward rate per second at 200, 300 and 400 °C": {"ωB97M-V": [-5.5, -2.3, 0.0], "PBE0-D3(BJ)": [-6.2, -1.9, 0.3], "r²SCAN-D4": [-5.7, -0.9, 1.3], "ωB97M(2)": [-6.5, -2.5, -0.1]}}, "Al(CH3)3": {"fastest_at_400_°C": "Al(CH3)3 → Al(CH3)2 + CH3", "log10 of a ceiling on the calculated channels' forward rate per second at 200, 300 and 400 °C": {"ωB97M-V": [-21.6, -14.8, -9.9], "PBE0-D3(BJ)": [-18.9, -12.6, -8.1], "r²SCAN-D4": [-17.6, -11.4, -7.1], "ωB97M(2)": [-21.1, -14.3, -9.6], "CCSD(T)": [-20.3, -13.7, -9.0]}}}}, "simulated_growth": {"about": "Simulated every 25 °C. Growth is the metal's atoms a nm² in the last cycle, and counts from 0.15. It's unlimited, as in chemical vapour deposition, if it's over 30 or if a dose of the precursor by itself still deposits over a quarter as much after 200 to 1,900 s of it, on the shared steps, which lack any traps or routes that this cycle's add. That deposit may then still be changing, by tenfold or more. What one reactant deposits otherwise is named at about that share, and etching is a net loss of the metal. Such rates assume an endless supply of gas. Self-limited growth needn't be saturated, since the cycle may clear the residues that stop a reactant by itself. A window is where growth is self-limited, the metal's share of the deposit is within 9 at.% of the film's, the precursor doesn't go on depositing with its residues, and no foreign solid is named. One is named only if it's favoured at the end of every dose (in unlimited growth, of the precursor's), among the elements and the incomplete set of compounds, nearly all binary, that were calculated. The face also has to hold over one atom a nm² of each of its foreign elements, even if only in whole ligands, so a solid may be favoured within a window too. Of several, the one that gains most for each of its atoms is named, though another may be more stable. Where the cycles swing, and no solid passes that test in all of them, one that passes it in over half of them is named. All four functionals put every checked deposition from a halide, a carbonyl or RuO4 too far uphill, by about half of its enthalpy's mean size, so a lack of growth, or etching, may be false even where they agree.", "doubt": "As the precursor lands, a ligand already lets go of much of its hold on the metal, so its binding includes that, and its first barriers aren't those of the whole molecule. Whether a search finds such a form is partly chance, and can make similar precursors' binding differ by over 2 eV. The precursor's carbon has no sink in the model's main runs, so any that stays shuts the face, and limits the growth by assumption. A lack of deposition by the precursor alone, or a window's upper end, is therefore no sign that it's stable. In the other limit, if its carbon can also become graphite with no barrier, which may be too easy, the precursor alone first goes on depositing at 475 °C in rev-vdW-DF2. Only bare C atoms and chains become graphite, so any other fragments can jam the face, and delay that by over 100 K. Each functional takes free Co(iPr-amd)2 at its own lowest spin, with 1 unpaired electron in rev-vdW-DF2, but 3 in r²SCAN+rVV10 and 3 in RPBE. On the face they all began from rev-vdW-DF2's spin, so one that favours another may bind it too weakly, by up to several tenths of an eV.", "rev-vdW-DF2": {"outcomes": {"50 to 350 °C": "no growth of CoAl, with solid C favoured", "375 °C": "no growth of CoAl, with solid C favoured; the co-reactant by itself, from the clean face, goes on depositing its own metal", "400 to 650 °C": "the cycles deposit an excess of the co-reactant's metal, with solid C favoured; the co-reactant by itself, from the clean face, goes on depositing its own metal"}, "°C": [100, 150, 200, 250, 300, 350, 400], "Co in a cycle": [0, 0, 0, 0, 0, 0, 0], "Al in a cycle": [0, 0, 0, 0, 0, 0, 1.8], "Co from the precursor alone, with no sink for its carbon": [0, 0, 0, 0, 0, 0, 0], "Co from the precursor alone, if its residues can form solids, and its carbon graphite, with no barrier": [0, 0.014, 0.0054, 0, 0, 0.008, 0.0084], "atoms from Al(CH3)3 alone, in one dose after a long exposure of the clean face": [0, 0, 0, 0, 0, 0, 1.6], "still_changing_in_the_last_cycle": "375 °C", "where_the_layer_swings_from_cycle_to_cycle_so_that_the_last_ones'_mean_is_given": "350 °C", "C left in broken ligands by its first dose": [13, 13, 12, 10, 8.7, 7.7, 6.6], "at_375_°C_where_the_cycles_give_no_growth": {"left_on_each_nm2": {"Al*": 14, "Al(CH3)*": 6.6, "CHCC*": 5.0, "C2*": 0.21}, "most_limiting_step": "The face is still slowly filling with C, of which the doses remove less than they bring."}}, "r²SCAN+rVV10": {"outcomes": {"50 to 400 °C": "no growth of CoAl, with solid C favoured", "425 °C": "no growth of CoAl, with solid C favoured; the co-reactant by itself, from the clean face, goes on depositing its own metal", "450 to 650 °C": "the cycles deposit an excess of the co-reactant's metal, with solid C favoured; the co-reactant by itself, from the clean face, goes on depositing its own metal"}, "°C": [100, 150, 200, 250, 300, 350, 400], "Co in a cycle": [0, 0, 0, 0, 0, 0, 0], "Al in a cycle": [0, 0, 0, 0, 0, 0, 0.2], "Co from the precursor alone, with no sink for its carbon": [0, 0, 0, 0, 0, 0, 0], "Co from the precursor alone, if its residues can form solids, and its carbon graphite, with no barrier": [0, 0, 0.0099, 0, 0, 0, 0], "atoms from Al(CH3)3 alone, in one dose after a long exposure of the clean face": [0, 0, 0, 0, 0, 0, 0.15], "still_changing_in_the_last_cycle": "375 °C", "C left in broken ligands by its first dose": [15, 13, 13, 12, 9.0, 7.3, 5.6], "at_400_°C_where_the_cycles_give_no_growth": {"left_on_each_nm2": {"Al*": 14, "Al(CH3)*": 7.5, "CHCC*": 5.2, "CH2CC*": 0.066}}}, "optB88-vdW": {"outcomes": {"50 to 100 °C": "no growth of CoAl, with solid C favoured", "125 °C": "no growth of CoAl, with solid AlN favoured", "150 to 350 °C": "no growth of CoAl, with solid C favoured", "375 °C": "no growth of CoAl, with solid C favoured; the co-reactant by itself, from the clean face, goes on depositing its own metal", "400 to 650 °C": "the cycles deposit an excess of the co-reactant's metal, with solid C favoured; the co-reactant by itself, from the clean face, goes on depositing its own metal"}, "°C": [100, 150, 200, 250, 300, 350, 400], "Co in a cycle": [0, 0, 0, 0, 0, 0, 0], "Al in a cycle": [0, 0, 0, 0, 0, 0, 2.5], "Co from the precursor alone, with no sink for its carbon": [0, 0, 0, 0, 0, 0, 0], "Co from the precursor alone, if its residues can form solids, and its carbon graphite, with no barrier": [0, 0.017, 0.0068, 0, 0, 0.0054, 0.024], "atoms from Al(CH3)3 alone, in one dose after a long exposure of the clean face": [0, 0, 0, 0, 0, 0, 2.2], "where_the_layer_swings_from_cycle_to_cycle_so_that_the_last_ones'_mean_is_given": "375 °C", "C left in broken ligands by its first dose": [12, 13, 12, 8.7, 8.1, 7.6, 7.4], "at_375_°C_where_the_cycles_give_no_growth": {"left_on_each_nm2": {"Al(CH3)*": 6.6, "CHCC*": 4.5, "Al*": 3.8, "CH2CC*": 0.86}}}, "RPBE": {"outcomes": {"50 to 275 °C": "no growth of CoAl, with solid C favoured", "300 to 325 °C": "no growth of CoAl, with solid C favoured; the co-reactant by itself, from the clean face, goes on depositing its own metal", "350 to 650 °C": "the cycles deposit an excess of the co-reactant's metal, with solid C favoured; the co-reactant by itself, from the clean face, goes on depositing its own metal"}, "°C": [100, 150, 200, 250, 300, 350, 400], "Co in a cycle": [0, 0, 0, 0, 0, 0, 0], "Al in a cycle": [0, 0, 0, 0, 0.27, 2.6, 9.0], "Co from the precursor alone, with no sink for its carbon": [0, 0, 0, 0, 0, 0, 0], "Co from the precursor alone, if its residues can form solids, and its carbon graphite, with no barrier": [0, 0, 0, 0, 0, 0, 0], "atoms from Al(CH3)3 alone, in one dose after a long exposure of the clean face": [0, 0, 0, 0, 0.23, 2.4, 8.9], "C left in broken ligands by its first dose": [0, 0, 0, 0, 0, 0, 0], "at_325_°C_where_the_cycles_give_no_growth": {"left_on_each_nm2": {"Al*": 13, "Al(CH3)*": 6.4, "C2*": 4.1, "C*": 0.12}}}, "rev-vdW-DF2, if every adsorbate crowds every other": {"50 to 450 °C": "no growth of CoAl, with solid C favoured", "475 to 650 °C": "no growth of CoAl"}}, "one_simulated_cycle": {"about": "Cycle 100 of rev-vdW-DF2's simulation at 400 °C, on each nm². Only the largest amounts are given.", "doses": [{"dose": "Co(iPr-amd)2", "gases_given_off_less_taken_up": {"C2H2(g)": 0.17, "H2(g)": 0.095}, "left_after_its_purge": {"Al*": 14, "Al(CH3)*": 6.6, "CHCC*": 4.1, "C2*": 1.4}, "change_in_solids": {}}, {"dose": "Al(CH3)3", "gases_given_off_less_taken_up": {"H2(g)": 5.3, "C2H2(g)": 2.5, "Al(CH3)3(g)": -1.8}, "left_after_its_purge": {"Al*": 14, "Al(CH3)*": 6.6, "CHCC*": 4.6, "C2*": 0.78}, "change_in_solids": {"Al(s)": 1.8}}]}, "simulated_window_up_to_400_°C": {"rev-vdW-DF2": "none", "r²SCAN+rVV10": "none", "optB88-vdW": "none", "RPBE": "none", "agreement": "No functional has one.", "rev-vdW-DF2, if every adsorbate crowds every other": "none"}}